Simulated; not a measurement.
{"material": "Sr₀.₅Pb₀.₅Hf₀.₅Ti₀.₅O₃/LaScO₃ on KTaO₃(001)", "family": "junctions of perovskite oxides", "design": {"substrate": "KTaO3", "face": "001", "first": "Sr0.5Pb0.5Hf0.5Ti0.5O3", "second": "LaScO3"}, "junction": "Sr₀.₅Pb₀.₅Hf₀.₅Ti₀.₅O₃/LaScO₃ on KTaO₃(001)", "structure": "perovskite", "substrate": "KTaO₃", "face": "(001)", "method": {"program": "dft", "version": "0.2.0 for most permittivities and relaxations of superlattices", "settings": "PAW at 520 eV. Each layer is relaxed in r²SCAN as a strained bulk crystal. Its band edges are those of a dielectric-dependent hybrid, which is PBE0 with its share of exact exchange set once to the inverse of the layer's electronic permittivity in r²SCAN. r²SCAN adds the shifts from a finer k-mesh and from spin–orbit coupling. The potentials at the atoms of an r²SCAN superlattice line up the two layers, whose middles are held while the interfaces relax, and the barriers are the mean of its two interfaces'."}, "check_against_measurements": {"summary": "The barrier for holes was compared with five measured junctions (Schafranek et al., 2011; Treske et al., 2015; Baniecki et al., 2017; Kim et al., 2019; Hoffmann et al., 2026), which are too few for a verdict. Two of the five are photoemission values that their authors think 0.3 and 0.4 eV too small, and two more junctions were left out since laboratories disagree. Its mean error was 0.58 eV in a value, more than the measured values' mean size of 0.34 eV, and 0.43 eV in a change between two junctions, which beats predicting no change (0.73 eV) only through one of the five. Two barriers calculated as 1.1 eV were measured as 0.16 and 0.30 eV, and one calculated as −0.54 eV as 0.15 eV. HSE06, which hadn't been chosen beforehand, did better on the same five, with 0.37 eV in a value and 0.16 eV in a change. The barrier for electrons did worse than predicting no change, with a mean error of 1.2 eV on six junctions, whose values were derived from valence offsets and gaps, or from tunnelling fits that their authors call underestimates (Kim et al., 2017 and 2019; Cho et al., 2021). Alloys and the gaps are unchecked.", "properties": {"barrier for holes": {"bar": "missed, with too few cases, an error in a change of 0.43 eV, against a bar of 0.35 and 0.73 for predicting no change, and an error in a value of 0.58 eV, against a bar of 0.17", "least_change_taken_as_resolved": "0.75 eV"}}, "failed": {"barrier for electrons": "an error in a change of 0.83 eV, against a bar of 0.13 and 0.27 for predicting no change"}}, "warnings": "An alloy is one small ordered cell, the interfaces are undoped, and the atoms don't vibrate. Whether a layer could be grown, or would relax its strain, separate or take another structure, is untested. Each bulk layer keeps a centre of inversion, so a ferroelectric is calculated unpolarised. The superlattice's free planes can polarise. In five junctions with a titanate, barring their moves in the plane changed the r²SCAN line-up by up to 0.05 eV. Relaxed in the DFT code's r²SCAN, eleven alloys' lattice constants lay from 0.1% below to 0.8% above the interpolated ones, so an alloy's strains can be out by that much. Two B cations in equal amounts are in rock-salt order, whose gap may be far from a random alloy's. The layers share an AO plane at one interface and a BO₂ plane at the other, and the barriers are the mean of the two. Those planes leave no charge even where the cations' valences differ, so any electron gas is left out.", "definitions": "The barrier for electrons is the second layer's conduction edge less the first's, and that for holes is the first's valence edge less the second's. Of the four methods, the last is the result, and the only one that the check against measurements speaks of. The substrate only sets the lattice in the plane. Strain is positive under tension, against a lattice that in an alloy is interpolated linearly between calculated ones.", "barriers_from_the_first_layer_into_the_second_eV": {"r²SCAN": {"electrons": 1.591, "holes": 0.387}, "HSE06": {"electrons": 1.778, "holes": 0.669}, "dielectric-dependent hybrid": {"electrons": 1.884, "holes": 0.808}, "that hybrid with spin–orbit coupling": {"electrons": 1.92, "holes": 0.807}}, "calculated_alignment": "straddling (type I)", "layers": [{"material": "Sr₀.₅Pb₀.₅Hf₀.₅Ti₀.₅O₃", "is_an_ordered_model_of_an_alloy": true, "strains_along_the_cell_vectors_in_the_plane_percent": [-0.48, -0.48], "principal_strains_in_the_plane_percent": [-0.48, -0.48], "strain_along_the_growth_percent": 0.79, "mean_bonds_A": {"Hf–O": 2.074, "Ti–O": 1.968}, "mean_B_O_B_angles_degrees": {"in the plane": 163.3, "across the plane": 169.4}, "electronic_permittivity_r2scan": 5.6, "share_of_exact_exchange": 0.178, "orbitals_of_the_edges_r2scan": {"valence": {"O 2p": 0.758, "Pb 6s": 0.238}, "conduction": {"O 2p": 0.022, "Hf 5d": 0.197, "Ti 3d": 0.763, "Pb 6p": 0.017}}, "gap_eV": {"r²SCAN": 2.5, "HSE06": 3.368, "dielectric-dependent hybrid": 3.508, "that hybrid with spin–orbit coupling": 3.473}, "structure_before_relaxing_A": {"symbols": ["O", "O", "O", "O", "O", "O", "O", "O", "O", "O", "O", "O", "Hf", "Ti", "Ti", "Hf", "Sr", "Pb", "Sr", "Pb"], "cell": [[5.643, 0.0, 0.0], [0.0, 5.643, 0.0], [0.0, 0.0, 8.041999]], "positions": [[1.269675, 1.551825, -0.20104], [4.091175, 1.269675, 0.20104], [1.551825, 4.373325, -0.20104], [4.373325, 4.091175, 0.20104], [0.282164, 0.0, 2.0105], [2.539336, 2.8215, 2.0105], [1.551825, 1.269675, 4.222039], [4.373325, 1.551825, 3.81996], [1.269675, 4.091175, 4.222039], [4.091175, 4.373325, 3.81996], [-0.282164, 0.0, 6.031499], [3.103664, 2.8215, 6.031499], [0.0, 0.0, 0.0], [2.8215, 2.8215, 0.0], [0.0, 0.0, 4.021], [2.8215, 2.8215, 4.021], [2.8215, 0.0, 2.0105], [0.0, 2.8215, 2.0105], [2.8215, 0.0, 6.031499], [0.0, 2.8215, 6.031499]]}, "structure_after_relaxing_A": {"symbols": ["O", "O", "O", "O", "O", "O", "O", "O", "O", "O", "O", "O", "Hf", "Ti", "Ti", "Hf", "Sr", "Pb", "Sr", "Pb"], "cell": [[5.643, 0.0, 0.0], [0.0, 5.643, 0.0], [-0.008065, -0.046578, 8.082725]], "positions": [[1.258388, 1.587866, 8.061154], [3.984979, 1.239515, 0.150606], [1.649956, 4.356907, 7.932119], [4.376547, 4.008556, 0.021571], [0.13018, -0.148195, 2.070196], [2.674753, 2.925977, 1.969399], [1.570775, 1.146951, 4.055172], [4.431681, 1.511671, 3.870464], [1.203254, 4.084751, 4.212261], [4.06416, 4.449471, 4.027553], [5.504754, 0.101617, 6.012529], [2.960182, 2.670446, 6.113326], [-0.0, -0.0, 0.0], [2.8215, 2.8215, 0.0], [-0.004033, -0.023289, 4.041363], [2.817467, 2.798211, 4.041363], [2.815767, -0.021334, 2.034458], [0.035775, 2.857707, 2.009481], [2.819167, -0.025244, 6.048267], [-0.04384, 2.738715, 6.073244]]}}, {"material": "LaScO₃", "is_an_ordered_model_of_an_alloy": false, "strains_along_the_cell_vectors_in_the_plane_percent": [-1.57, -1.57], "principal_strains_in_the_plane_percent": [-1.57, -1.57], "strain_along_the_growth_percent": 1.23, "mean_bonds_A": {"Sc–O": 2.09}, "mean_B_O_B_angles_degrees": {"in the plane": 148.6, "across the plane": 149.7}, "electronic_permittivity_r2scan": 4.65, "share_of_exact_exchange": 0.215, "orbitals_of_the_edges_r2scan": {"valence": {"O 2p": 0.959, "La 5p": 0.011, "La 5d": 0.019, "La 4f": 0.006}, "conduction": {"O 2p": 0.025, "Sc 3d": 0.631, "La 5d": 0.108, "La 4f": 0.235}}, "gap_eV": {"r²SCAN": 4.479, "HSE06": 5.815, "dielectric-dependent hybrid": 6.201, "that hybrid with spin–orbit coupling": 6.2}, "structure_before_relaxing_A": {"symbols": ["O", "O", "O", "O", "O", "O", "O", "O", "O", "O", "O", "O", "Sc", "Sc", "Sc", "Sc", "La", "La", "La", "La"], "cell": [[5.643, 0.0, 0.0], [0.0, 5.643, 0.0], [0.0, 0.0, 8.184333]], "positions": [[1.269675, 1.551825, -0.204626], [4.091175, 1.269675, 0.204626], [1.551825, 4.373325, -0.204626], [4.373325, 4.091175, 0.204626], [0.282126, 0.0, 2.046083], [2.539374, 2.8215, 2.046083], [1.269675, 1.551825, 4.296792], [4.091175, 1.269675, 3.887541], [1.551825, 4.373325, 4.296792], [4.373325, 4.091175, 3.887541], [-0.282126, 0.0, 6.13825], [3.103626, 2.8215, 6.13825], [0.0, 0.0, 0.0], [2.8215, 2.8215, 0.0], [0.0, 0.0, 4.092167], [2.8215, 2.8215, 4.092167], [2.8215, 0.0, 2.046083], [0.0, 2.8215, 2.046083], [2.8215, 0.0, 6.13825], [0.0, 2.8215, 6.13825]]}, "structure_after_relaxing_A": {"symbols": ["O", "O", "O", "O", "O", "O", "O", "O", "O", "O", "O", "O", "Sc", "Sc", "Sc", "Sc", "La", "La", "La", "La"], "cell": [[5.643, 0.0, 0.0], [0.0, 5.643, 0.0], [0.0, 0.0, 8.206752]], "positions": [[1.155121, 1.67032, 7.780902], [3.976621, 1.15118, 0.42585], [1.666379, 4.49182, 7.780902], [4.487879, 3.97268, 0.42585], [0.534611, 0.151679, 2.051688], [2.286889, 2.973179, 2.051688], [1.155121, 1.67032, 4.529226], [3.976621, 1.15118, 3.677526], [1.666379, 4.49182, 4.529226], [4.487879, 3.97268, 3.677526], [5.108389, -0.151679, 6.155064], [3.356111, 2.669821, 6.155064], [0.0, 0.0, 0.0], [2.8215, 2.8215, 0.0], [0.0, 0.0, 4.103376], [2.8215, 2.8215, 4.103376], [2.881325, -0.216637, 2.051688], [-0.059825, 2.604863, 2.051688], [2.761675, 0.216637, 6.155064], [0.059825, 3.038137, 6.155064]]}}], "superlattice": {"thicknesses_A": {"LaScO₃": 22.6, "Sr₀.₅Pb₀.₅Hf₀.₅Ti₀.₅O₃": 26.3}, "atoms_held": [1, 3, 6, 8, 11, 14, 17, 20, 23, 26, 29, 31, 34, 36, 39, 42, 45, 48, 51, 53, 56, 59, 63, 66, 70, 73, 76, 79, 82, 85, 89, 92, 95, 98, 102, 105, 108, 111, 115, 118], "structure_before_relaxing_A": {"symbols": ["O", "O", "O", "O", "O", "O", "O", "O", "O", "O", "O", "O", "O", "O", "O", "O", "O", "O", "O", "O", "O", "O", "O", "O", "O", "O", "O", "O", "O", "O", "O", "O", "O", "Sc", "Sc", "Sc", "Sc", "Sc", "Sc", "Sc", "Sc", "Sc", "Sc", "Sc", "La", "La", "La", "La", "La", "La", "La", "La", "La", "La", "La", "O", "O", "O", "O", "O", "O", "O", "O", "O", "O", "O", "O", "O", "O", "O", "O", "O", "O", "O", "O", "O", "O", "O", "O", "O", "O", "O", "O", "O", "O", "O", "O", "O", "O", "O", "O", "O", "O", "O", "Hf", "Hf", "Hf", "Ti", "Ti", "Ti", "Ti", "Ti", "Ti", "Ti", "Hf", "Hf", "Hf", "Sr", "Sr", "Sr", "Pb", "Pb", "Pb", "Sr", "Sr", "Sr", "Sr", "Pb", "Pb", "Pb"], "cell": [[5.643, 0.0, 0.0], [0.0, 5.643, 0.0], [-0.026211, -0.151378, 48.837424]], "positions": [[1.12891, 1.518942, 48.411574], [1.155121, 1.67032, 7.780902], [1.155121, 1.67032, 15.987654], [3.976621, 1.15118, 8.632602], [3.976621, 1.15118, 16.839354], [1.640168, 4.340442, 48.411574], [1.666379, 4.49182, 7.780902], [1.666379, 4.49182, 15.987654], [4.487879, 3.97268, 8.632602], [4.487879, 3.97268, 16.839354], [0.534611, 0.151679, 2.051688], [0.534611, 0.151679, 10.25844], [0.534611, 0.151679, 18.465192], [2.286889, 2.973179, 2.051688], [2.286889, 2.973179, 10.25844], [2.286889, 2.973179, 18.465192], [1.155121, 1.67032, 4.529226], [1.155121, 1.67032, 12.735978], [1.155121, 1.67032, 20.94273], [3.976621, 1.15118, 3.677526], [3.976621, 1.15118, 11.884278], [3.976621, 1.15118, 20.09103], [1.666379, 4.49182, 4.529226], [1.666379, 4.49182, 12.735978], [1.666379, 4.49182, 20.94273], [4.487879, 3.97268, 3.677526], [4.487879, 3.97268, 11.884278], [4.487879, 3.97268, 20.09103], [5.108389, 5.491321, 6.155064], [5.108389, 5.491321, 14.361816], [3.356111, 2.669821, 6.155064], [3.356111, 2.669821, 14.361816], [3.356111, 2.669821, 22.568568], [-0.0, -0.0, -0.0], [-0.0, -0.0, 8.206752], [-0.0, -0.0, 16.413504], [2.8215, 2.8215, 8.206752], [2.8215, 2.8215, 16.413504], [-0.0, -0.0, 4.103376], [-0.0, -0.0, 12.310128], [-0.0, -0.0, 20.51688], [2.8215, 2.8215, 4.103376], [2.8215, 2.8215, 12.310128], [2.8215, 2.8215, 20.51688], [2.881325, 5.426363, 2.051688], [2.881325, 5.426363, 10.25844], [2.881325, 5.426363, 18.465192], [5.583175, 2.604863, 2.051688], [5.583175, 2.604863, 10.25844], [5.583175, 2.604863, 18.465192], [2.761675, 0.216637, 6.155064], [2.761675, 0.216637, 14.361816], [0.059825, 3.038137, 6.155064], [0.059825, 3.038137, 14.361816], [0.059825, 3.038137, 22.568568], [1.264437, 1.622799, 24.567678], [1.256372, 1.576221, 32.650403], [1.248307, 1.529643, 40.733128], [3.982963, 1.22787, 24.739855], [3.974898, 1.181292, 32.82258], [3.966833, 1.134714, 40.905305], [3.984979, 1.239515, 0.150606], [1.656005, 4.39184, 24.438643], [1.64794, 4.345262, 32.521368], [1.639875, 4.298684, 40.604093], [4.374531, 3.996911, 24.61082], [4.366466, 3.950333, 32.693545], [4.358401, 3.903755, 40.77627], [4.376547, 4.008556, 0.021571], [0.128164, 5.48316, 26.659445], [0.120099, 5.436582, 34.74217], [0.112034, 5.390004, 42.824895], [2.672737, 2.914332, 26.558648], [2.664672, 2.867754, 34.641373], [2.656607, 2.821176, 42.724098], [1.568759, 1.135306, 28.644421], [1.560694, 1.088728, 36.727146], [1.552629, 1.04215, 44.809871], [4.429665, 1.500026, 28.459713], [4.4216, 1.453448, 36.542438], [4.413535, 1.40687, 44.625163], [1.201238, 4.073106, 28.80151], [1.193173, 4.026528, 36.884235], [1.185108, 3.97995, 44.96696], [4.062144, 4.437826, 28.616802], [4.054079, 4.391248, 36.699527], [4.046014, 4.34467, 44.782252], [5.510803, 0.13655, 22.519053], [5.502738, 0.089972, 30.601778], [5.494673, 0.043394, 38.684503], [5.486608, -0.003184, 46.767228], [2.958166, 2.658801, 30.702575], [2.950101, 2.612223, 38.7853], [2.942036, 2.565645, 46.868025], [-0.002016, -0.011645, 24.589249], [-0.010081, -0.058223, 32.671974], [-0.018146, -0.104801, 40.754699], [2.819484, 2.809855, 24.589249], [2.811419, 2.763277, 32.671974], [2.803354, 2.716699, 40.754699], [2.8215, 2.8215, -0.0], [-0.006049, -0.034934, 28.630612], [-0.014114, -0.081512, 36.713337], [-0.022179, -0.12809, 44.796062], [2.815451, 2.786566, 28.630612], [2.807386, 2.739988, 36.713337], [2.799321, 2.69341, 44.796062], [2.813751, -0.032979, 26.623707], [2.805686, -0.079557, 34.706432], [2.797621, -0.126135, 42.789157], [0.033759, 2.846062, 26.59873], [0.025694, 2.799484, 34.681455], [0.017629, 2.752906, 42.76418], [2.825216, 0.009689, 22.554791], [2.817151, -0.036889, 30.637516], [2.809086, -0.083467, 38.720241], [2.801021, -0.130045, 46.802966], [5.597144, 2.72707, 30.662493], [5.589079, 2.680492, 38.745218], [5.581014, 2.633914, 46.827943]]}, "structure_after_relaxing_A": {"symbols": ["O", "O", "O", "O", "O", "O", "O", "O", "O", "O", "O", "O", "O", "O", "O", "O", "O", "O", "O", "O", "O", "O", "O", "O", "O", "O", "O", "O", "O", "O", "O", "O", "O", "Sc", "Sc", "Sc", "Sc", "Sc", "Sc", "Sc", "Sc", "Sc", "Sc", "Sc", "La", "La", "La", "La", "La", "La", "La", "La", "La", "La", "La", "O", "O", "O", "O", "O", "O", "O", "O", "O", "O", "O", "O", "O", "O", "O", "O", "O", "O", "O", "O", "O", "O", "O", "O", "O", "O", "O", "O", "O", "O", "O", "O", "O", "O", "O", "O", "O", "O", "O", "Hf", "Hf", "Hf", "Ti", "Ti", "Ti", "Ti", "Ti", "Ti", "Ti", "Hf", "Hf", "Hf", "Sr", "Sr", "Sr", "Pb", "Pb", "Pb", "Sr", "Sr", "Sr", "Sr", "Pb", "Pb", "Pb"], "cell": [[5.643, 0.0, 0.0], [0.0, 5.643, 0.0], [-0.026211, -0.151378, 48.837424]], "positions": [[1.284385, 1.477642, 48.682569], [1.155121, 1.67032, 7.780902], [1.152846, 1.670063, 15.983676], [3.976621, 1.15118, 8.632602], [3.969991, 1.14771, 16.845433], [1.678204, 4.253039, 48.689108], [1.666379, 4.49182, 7.780902], [1.663595, 4.491612, 15.9877], [4.487879, 3.97268, 8.632602], [4.484915, 3.973807, 16.853409], [0.475991, 0.124796, 2.050376], [0.534611, 0.151679, 10.25844], [0.522581, 0.153101, 18.463374], [2.364296, 2.919546, 2.010173], [2.286889, 2.973179, 10.25844], [2.294424, 2.960763, 18.464012], [1.145938, 1.682585, 4.494677], [1.155121, 1.67032, 12.735978], [1.096979, 1.703898, 20.897033], [3.964919, 1.139721, 3.668888], [3.976621, 1.15118, 11.884278], [3.962316, 1.151327, 20.113913], [1.683379, 4.502799, 4.48454], [1.666379, 4.49182, 12.735978], [1.608729, 4.442332, 20.88029], [4.506531, 3.952384, 3.671156], [4.487879, 3.97268, 11.884278], [4.473102, 3.959971, 20.159423], [5.110796, 5.487561, 6.147582], [5.108389, 5.491321, 14.361816], [3.352868, 2.667773, 6.143859], [3.356111, 2.669821, 14.361816], [3.238977, 2.762609, 22.642959], [0.025115, -0.067188, 0.00294], [0.0, 0.0, 8.206752], [-0.004814, 0.00252, 16.415609], [2.8215, 2.8215, 8.206752], [2.82027, 2.820701, 16.416868], [-0.012888, -0.001617, 4.091877], [0.0, 0.0, 12.310128], [0.009285, -0.000998, 20.505906], [2.836979, 2.822405, 4.091959], [2.8215, 2.8215, 12.310128], [2.784643, 2.810852, 20.510343], [2.852453, 5.458229, 2.006078], [2.881325, 5.426363, 10.25844], [2.873003, 5.427458, 18.481909], [5.590506, 2.614354, 2.015553], [5.583175, 2.604863, 10.25844], [5.576295, 2.612028, 18.490122], [2.759217, 0.213779, 6.142452], [2.761675, 0.216637, 14.361816], [0.062373, 3.034481, 6.142836], [0.059825, 3.038137, 14.361816], [0.052321, 3.038278, 22.503068], [1.247205, 1.626213, 24.273394], [1.256372, 1.576221, 32.650403], [1.239494, 1.542439, 40.690374], [3.968206, 1.256415, 24.803357], [3.974898, 1.181292, 32.82258], [3.975405, 1.156086, 40.915701], [4.043421, 1.298254, 0.379966], [1.557524, 4.330818, 24.309909], [1.64794, 4.345262, 32.521368], [1.63935, 4.307734, 40.624047], [4.326808, 4.034867, 24.788287], [4.366466, 3.950333, 32.693545], [4.331008, 3.930096, 40.81504], [4.354203, 4.034016, 0.41675], [0.236277, 5.491116, 26.655507], [0.120099, 5.436582, 34.74217], [0.162805, 5.59379, 42.834152], [2.535461, 2.854978, 26.550075], [2.664672, 2.867754, 34.641373], [2.62753, 2.763647, 42.744964], [1.56286, 1.111429, 28.710851], [1.560694, 1.088728, 36.727146], [1.501058, 1.157495, 44.958349], [4.393412, 1.43462, 28.450035], [4.4216, 1.453448, 36.542438], [4.396453, 1.444404, 44.642476], [1.198125, 4.045139, 28.811092], [1.193173, 4.026528, 36.884235], [1.253964, 4.096743, 44.988016], [4.089527, 4.380119, 28.537678], [4.054079, 4.391248, 36.699527], [4.065014, 4.374847, 44.710176], [5.247476, -0.12882, 22.590229], [5.475717, 0.014987, 30.600548], [5.494673, 0.043394, 38.684503], [5.366406, 0.022995, 46.773589], [2.965254, 2.679275, 30.698195], [2.950101, 2.612223, 38.7853], [3.08532, 2.6481, 46.915337], [-0.029543, 0.073436, 24.589631], [-0.010081, -0.058223, 32.671974], [-0.016239, -0.132021, 40.767218], [2.866174, 2.859822, 24.531175], [2.811419, 2.763277, 32.671974], [2.793916, 2.707692, 40.765602], [2.771663, 2.807131, 0.023224], [0.015733, -0.006986, 28.636144], [-0.014114, -0.081512, 36.713337], [-0.044469, -0.163014, 44.844843], [2.816289, 2.779975, 28.612651], [2.807386, 2.739988, 36.713337], [2.805496, 2.712741, 44.818657], [2.832316, -0.030237, 26.639571], [2.805686, -0.079557, 34.706432], [2.780138, -0.124718, 42.79912], [0.052824, 2.947771, 26.638512], [0.025694, 2.799484, 34.681455], [-0.002366, 2.568021, 42.765898], [2.77324, 0.167606, 22.538785], [2.837968, -0.041754, 30.639164], [2.809086, -0.083467, 38.720241], [2.779418, -0.122474, 46.824103], [5.611199, 2.790705, 30.676938], [5.589079, 2.680492, 38.745218], [5.600648, 2.489797, 46.807245]]}}, "run_times": ["r²SCAN relaxation of a strained layer in the DFT code, 4 runs (20 atoms): 51 to 149 s each on 16 vCPUs (AMD EPYC, Intel Xeon).", "r²SCAN bands and permittivity of a strained layer in the DFT code, 2 runs (20 atoms): 118 to 221 s each on 16 vCPUs (Intel Xeon).", "r²SCAN, HSE06, dielectric-dependent hybrid and spin–orbit levels of a strained layer in the DFT code, 2 runs (20 atoms): 152 to 316 s each on 16 vCPUs (AMD EPYC, Intel Xeon).", "r²SCAN relaxation of the superlattice (120 atoms): 374 s on 16 vCPUs (AMD EPYC)."]}